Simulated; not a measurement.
{"formula": "Sn2S3", "space_group": "Pnma", "property": "large polarons", "method": {"name": "r²SCAN+rVV10, by Fröhlich's model and Feynman's solution of it, from the band masses, the Born charges and the vibrations at Γ, with the response to a field in r²SCAN", "program": "dft", "known_error": "In our tests on six simple semiconductors and halides, the electrons' coupling lay within 20% of the value that follows from measurements in five (listed by Devreese, arXiv:cond-mat/0004497) and was half of it in CuCl (whose measured phonon we took from memory), and holes, edges of d or f bands and compounds of Pb, Bi or Po weren't tested."}, "notes": ["Spin–orbit coupling is left out. Where the edge is made of the p, d or f levels of Sn, it can change a mass severalfold, and the other values change with the mass.", "Masses are in electron masses, at the polar phonons' energy from each band edge, and α is the Fröhlich coupling. The model leaves out short-range forces, which can trap a carrier whatever its α.", "Here k is in the reciprocal vectors of the cell that is given."], "caution": "Some of these results are doubtful; see the notes after them.", "structure": {"cell": {"a": 8.974, "b": 3.758, "c": 14.083}, "sites": [["Sn", "4c", 0.0213, 0.25, 0.1683], ["Sn", "4c", 0.163, 0.25, 0.5517], ["S", "4c", 0.0199, 0.25, 0.3935], ["S", "4c", 0.1633, 0.25, 0.996], ["S", "4c", 0.2844, 0.25, 0.7122]], "relaxed_in": "r²SCAN+rVV10", "starting_structure": "a measured one from the Crystallography Open Database"}, "values": {"electron_frohlich_coupling": null, "electron_polaron_binding_meV": null, "electron_polaron_mass_m_e": null, "hole_frohlich_coupling": 1.37, "hole_polaron_binding_meV": 37, "hole_polaron_mass_m_e": 0.98, "mean_longitudinal_polar_phonon_meV": 27}, "ground_state": {"method": "r²SCAN+rVV10", "program": "dft", "energy_above_hull_meV_per_atom": 0, "magnetic_order": "none"}, "notes_on_the_results": {"notes": ["ε∞ is 8.62 and ε₀ is 19.0, and 1/ε∞ − 1/ε₀, as a mean over directions, is 0.0630. The longitudinal polar modes that screen most lie between 8 and 39 meV. One mean stands for them only roughly.", "Electrons, at the zone-boundary point k = (0, 0.5, 0.5): the conductivity mass is 0.80, and α uses ⟨√m⟩² = 0.96, over 2 bands. Summed over the polar modes, α is 1.39, and with a mean phonon of 28 meV the length √(ħ/2mω) is 11.8 Å. The polaron is bound by 40.2 meV, and its mass is 1.1. With the band's anisotropy, the coupling is taken to add to the polaron's mass as α = 1.90 would in a round band. By direction and band, the masses run from about 0.34 to 2.5 or more, so one mass stands for them only roughly. None of these numbers for the electrons counts as a value, since in r²SCAN+rVV10 another valley, or a flat stretch of the band, lies within 0.05 eV of their edge, and the model leaves that out.", "Holes, at a point near k = (0.12, 0, 0.12): the conductivity mass is 0.74, and α uses ⟨√m⟩² = 0.83. Summed over the polar modes, α is 1.37, and with a mean phonon of 27 meV the length √(ħ/2mω) is 13.2 Å. The polaron is bound by 37.1 meV, and its mass is 0.98. With the band's anisotropy, the coupling is taken to add to the polaron's mass as α = 1.52 would in a round band. By direction and band, the masses run from about 0.39 to 1.7 or more, so one mass stands for them only roughly.", "With so narrow a calculated gap, ε∞ and a light band's mass can be far off, and the polarons' values with them.", "The remaining notes are on the crystal's structure and ground state.", "At its size, the gap in r²SCAN+rVV10 is typically 20 to 40% too narrow, by our tests, and can be under half the real one."]}, "run_times": {"this_property": ["r²SCAN+rVV10 finite-difference Γ-point phonons with their ground state (20 atoms, 48 k-points): 17 min on 16 vCPUs (Intel Xeon).", "r²SCAN DFPT permittivity and Born charges with their ground state (20 atoms, 48 k-points, 288-point k-mesh for the field's response in a reduced basis): 8.4 min on 16 vCPUs (Intel Xeon).", "r²SCAN+rVV10 single point with band energies, 5 runs (20 atoms, 48 k-points): from 7 s (bands at 8 k-points) to 29 s (bands at 56 k-points) on 16 vCPUs, summing to 79 s.", "Together these used 7.1 vCPU-hours."]}}